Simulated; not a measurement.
{"what": "The least recoil energy that knocks HfF(OH) off a surface, as in sputtering and in the ion step of plasma atomic layer etching", "surface": "amorphous HfO₂ with 6.7 OH per nm², then modified (added HF: 2 in the cell, or 1.7 per nm²)", "kick": "It's given to the group HfF(OH), led by its Hf, along the outward normal. All its atoms get the same velocity, whereas a real collision usually hits one. Of a recoil of the Hf alone, only 83% would be the motion of the group as a whole, so its threshold could be quite different.", "series": "Other records change the material, its ending, the modifier, its coverage, the kicked atoms or the angle.", "method": "Born–Oppenheimer molecular dynamics in plane-wave PAW DFT, with r²SCAN in VASP, a cutoff of 400 eV and no dipole correction. It has Γ alone, Gaussian smearing of 0.08 eV, whose free energy it follows, and the PAW files F, H, Hf_pv and O.", "search": "The kicked atoms are given one common velocity, and the rest start still, at 0 K. Velocity Verlet moves them on VASP's forces, with no thermostat and a time step that keeps each move under about 0.1 Å. As bonds stretch, the electrons are solved again from spin-polarised starts, and a lower state is taken. A trial near the threshold then goes back to about where that state became the lower. The energy that it still gains is added to the outward motion of the kicked atoms and their ligands. A trial ends once the leading atom has turned back, or has come clear, with whatever it carries, by 2.5 Å more than the covalent radii's sum and at least 4 Å, or by 0.8 Å less once it's over the whole slab and pulled by under 0.2 eV/Å. One that does neither in 1.6 ps or 700 steps, or that nears the slab's next image, counts as not leaving. One that is clear counts as leaving if it has energy to spare. That is its kinetic energy along the normal, less the binding that remains and the numerical drift of the total energy, of which a hot molecule, or one with atoms that weren't kicked, is charged only its rise's share. The binding comes from the slab and the fragment calculated apart, each neutral and as it stands. Kicks are tried until one that takes it off and one that doesn't lie within 6%. That assumes that a stronger kick never does less, which can fail where the atom runs into others or can take them with it. Where that seemed likely, a weaker kick was tried too.", "limits": "This is one site and one direction, and counts only the first flight. What leaves is taken to be neutral, and the electrons stay in their lowest state that was found. Their total spin is free to change, which a real flight may be too quick for, and would then cost more. There are no vibrations, which would spread the threshold, and no spin–orbit coupling, which would lower it for a heavy open-shell atom. It isn't the ion energy at which sputtering begins, since an ion passes on only part of its energy, and that has to be turned outwards.", "check_against_measurements": "Three thresholds in r²SCAN were checked against electron-beam damage. A threshold's largest part is the energy to free an atom, which was checked by 24 elements' cohesive energies, without zero-point or spin–orbit terms. In r²SCAN those are a mean of 0.36 eV (6%) off, and the differences between elements 0.51 eV (25%), of which 94% have the right sign. The three thresholds meet the marks that were set beforehand, and those differences miss theirs, of 20%. Neither check has a surface of this sort, so it's unchecked.", "slab": "Hf₂₈F₂H₁₆O₆₃, over 119 Å². The slab was cut from a glass that the learned potential PET-MAD-S 1.6 quenched from the melt, and that r²SCAN+rVV10 relaxed to zero stress. Its lower part is held, and carries three split water molecules. That potential placed the water, and annealed the slab, and r²SCAN+rVV10 then chose among several forms. Of the surface before its modification: This is one patch of 1.2 nm² of one glass, whose sites differ from each other and from other patches'. The modified layer is the lowest, in r²SCAN+rVV10 in our DFT code, of those that learned potentials proposed after 3,833 trial structures. A plasma leaves a layer that is less ordered, and often thicker. Its lattice is r²SCAN+rVV10's, from our DFT code. Its free atoms were relaxed in r²SCAN in VASP, to a largest force of 0.04 eV/Å.", "threshold_in_r²SCAN": {"eV": 10.4, "between_eV": [10.13, 10.69], "found": "as the middle of those two kicks, to within 2.7%", "the_Hf_leaves_just_above_it_as": "HfF(OH)₃"}, "the_kicked_atoms": {"about": "In r²SCAN, before the kick. Bonds are judged by distance, up to 1.25 times the covalent radii's sum, but none is counted between a compound's cations, and only one for an H on a non-metal. Bader's charges scatter by about 0.1 e between like atoms.", "kicked_mass_Da": 214.5, "depth_of_the_Hf_under_the_highest_atom_Å": 2.06, "bonds_to_the_rest_Å": {"Hf–O": [2.02, 2.11, 2.11, 2.16]}, "bonds_within_the_group_Å": {"Hf–O": [2.07], "Hf–F": [1.95], "O–H": [0.97]}, "Bader_charges_e": {"the_kicked_Hf": 2.67, "the_whole_group": 1.26, "mean_of_the_atoms_that_hold_it": {"O": -1.33}}, "the_slab's_gap_on_these_k_points_eV": 4.45}, "frozen_removal_energy": {"about": "The energy to take the kicked atoms far away with every atom frozen, theirs and the slab's, as single points on the r²SCAN structure. The slab and the free atoms are each neutral, and each the lowest that a few starting spins led to. The other methods start from r²SCAN's electronic states, and only rVV10 has long-range dispersion. Nothing relaxes, so it's more than a desorption energy.", "eV": {"r²SCAN": 15.92, "r²SCAN+rVV10": 16.25, "PBEsol": 15.64, "RPBE": 13.7, "HSE06": 15.88}, "the_methods": "agree that it costs energy", "spread_eV": 2.55, "spread_%_of_r²SCAN's": 16.0, "moments_in_r²SCAN_μB": {"free HfF(OH)": 0, "the slab that is left": 2.0}}, "trials_in_r²SCAN": [{"kick_eV": 10.13, "outcome": "the Hf was still attached when the time ran out", "after_fs": 723, "steps_calculated": 701, "highest_rise_of_the_group's_centre_Å": 3.32, "drift_of_the_total_energy_%_of_the_kick": 26.9}, {"kick_eV": 10.69, "outcome": "HfF(OH)₃ leaves", "after_fs": 404, "steps_calculated": 378, "highest_rise_of_the_group's_centre_Å": 4.35, "binding_that_remains_eV": 0.19, "spare_eV": 0.04, "drift_of_the_total_energy_%_of_the_kick": 13.6}, {"kick_eV": 13.55, "outcome": "HfF(OH)₃ leaves", "after_fs": 232, "steps_calculated": 167, "highest_rise_of_the_group's_centre_Å": 4.63, "kinetic_energy_along_the_normal_eV": 3.42, "binding_that_remains_eV": 0.14, "spare_eV": 3.13, "drift_of_the_total_energy_%_of_the_kick": 3.7}, {"kick_eV": 22.59, "outcome": "HfF(OH)₃ leaves", "after_fs": 135, "steps_calculated": 93, "highest_rise_of_the_group's_centre_Å": 4.41, "kinetic_energy_along_the_normal_eV": 11.41, "binding_that_remains_eV": 0.1, "spare_eV": 11.06, "drift_of_the_total_energy_%_of_the_kick": 2.1}], "the_slowest_flight_that_left": {"about": "In r²SCAN, after the kick of 10.69 eV. The rise, the kinetic energy and the pull are along the normal, for the centre of mass of the kicked atoms with any ligands that hung on them, less any that have broken away. Their moment is that within the PAW spheres, which hold only part of it.", "columns": ["fs", "rise_Å", "kinetic_energy_eV", "the_cell's_potential_energy_eV", "pull_back_eV_per_Å", "moment_μB"], "rows": [[17.8, 0.53, 8.69, 1.64, 6.12, 0.0], [37.3, 1.02, 5.38, 4.02, 7.2, 0.0], [64.3, 1.5, 2.23, 5.79, 4.78, 0.0], [106.3, 2.01, 1.36, 7.6, 1.38, 0.0], [155.8, 2.5, 0.97, 8.18, 0.5, 0.0], [210.41, 3.0, 0.97, 6.98, -0.23, 0.0], [264.75, 3.5, 0.74, 7.52, 1.42, 0.0], [343.86, 4.0, 0.38, 8.32, -0.54, 0.0]], "hardest_pull_eV_per_Å": 7.21, "at_a_rise_of_Å": 1.09, "as_HfF(OH)₃_comes_clear": {"angle_from_the_normal_deg": 2, "kinetic_energy_of_its_sideways_motion_eV": 0.0, "kinetic_energy_of_its_rotation_and_vibration_eV": 1.26, "kinetic_energy_of_the_slab_eV": 2.09, "largest_move_of_an_atom_of_the_slab_Å": 2.08}}, "tests_of_the_method": {"The frozen removal energy in r²SCAN on a shifted 2×2 mesh": {"eV": 15.93, "difference_eV": 0.01, "difference_%": 0.0}}, "structure": {"about": "In Å, with atoms counted from 0.", "cell": [[11.045, 0.0, 0.0], [-0.301, 10.819, 0.0], [0.0, 0.0, 27.3]], "symbols": ["O", "O", "O", "Hf", "Hf", "O", "O", "O", "Hf", "O", "Hf", "Hf", "O", "O", "O", "O", "O", "Hf", "O", "Hf", "Hf", "O", "O", "O", "O", "O", "O", "Hf", "O", "O", "Hf", "O", "Hf", "Hf", "O", "Hf", "O", "O", "O", "Hf", "O", "H", "H", "O", "H", "H", "O", "H", "H", "O", "Hf", "O", "O", "O", "O", "O", "Hf", "Hf", "O", "O", "Hf", "O", "O", "Hf", "O", "O", "O", "O", "Hf", "O", "Hf", "O", "Hf", "O", "O", "O", "O", "Hf", "O", "Hf", "O", "Hf", "Hf", "O", "O", "O", "O", "Hf", "O", "O", "O", "O", "Hf", "O", "H", "O", "H", "H", "O", "O", "H", "F", "F", "H", "H", "H", "H", "H", "H"], "positions": [[4.261, 1.958, 4.916], [9.528, 8.735, 4.066], [10.165, 4.413, 4.75], [1.026, 4.792, 4.981], [-0.088, 9.996, 4.558], [4.146, 7.474, 2.655], [6.901, 8.256, 4.61], [1.971, 3.436, 3.627], [3.057, 7.979, 4.209], [5.046, 4.194, 6.951], [2.333, 1.742, 4.914], [5.618, 2.347, 6.356], [9.872, 0.572, 5.287], [7.57, 2.533, 5.751], [1.544, 9.102, 3.87], [0.983, 5.385, 6.872], [2.018, 6.307, 4.3], [8.725, 8.243, 5.782], [9.403, 6.454, 6.39], [8.717, 4.309, 6.109], [5.617, 9.168, 6.042], [10.53, 9.066, 6.431], [4.279, 2.08, 8.061], [5.564, 0.263, 6.567], [1.72, 0.124, 5.932], [3.958, 7.954, 6.117], [6.887, 7.56, 6.973], [8.797, 1.012, 6.78], [7.66, 9.826, 6.836], [9.74, 2.813, 7.216], [-0.152, 6.857, 7.828], [7.726, 4.499, 7.956], [0.732, 10.249, 7.7], [0.517, 3.438, 7.92], [1.548, 3.061, 6.13], [6.206, 5.764, 7.69], [1.466, 8.172, 7.661], [6.846, 1.814, 8.203], [5.192, 9.052, 8.168], [3.387, 7.977, 8.179], [6.962, 5.309, 5.578], [6.879, 6.044, 4.958], [6.892, 8.544, 3.691], [1.034, 0.885, 3.479], [0.503, 1.544, 3.021], [2.618, 3.776, 3.006], [4.565, 9.685, 4.312], [4.377, 10.627, 4.22], [3.936, 6.808, 2.0], [4.159, 6.158, 8.365], [4.043, 3.938, 8.809], [9.373, 8.096, 8.758], [9.958, 0.186, 8.243], [10.328, 5.054, 8.632], [5.789, 4.407, 9.576], [2.743, 10.18, 8.526], [5.266, 0.345, 8.632], [7.334, 8.735, 8.767], [0.97, 1.502, 8.359], [3.842, 2.84, 10.611], [7.391, 3.193, 9.609], [-0.04, 3.133, 10.252], [0.384, 6.89, 9.988], [4.647, 6.103, 13.212], [6.784, 6.864, 9.407], [0.398, 9.86, 9.724], [4.366, 0.203, 10.434], [6.686, 10.469, 9.595], [10.699, 1.059, 9.973], [8.343, 4.693, 10.746], [10.324, 5.119, 10.608], [8.8, 1.792, 10.255], [2.253, 10.14, 10.606], [2.065, 4.1, 9.229], [6.406, 2.001, 11.057], [7.914, 8.636, 10.851], [2.896, 8.145, 10.255], [10.001, 8.574, 10.671], [5.854, 7.545, 12.261], [7.447, 6.58, 11.244], [5.655, 2.138, 13.778], [7.838, 0.348, 11.335], [4.632, 1.487, 11.935], [1.517, 1.179, 11.023], [9.528, 10.502, 11.307], [5.779, 10.523, 12.407], [0.932, 4.982, 11.816], [1.934, 3.202, 11.142], [9.449, 6.794, 11.623], [3.508, 5.523, 11.655], [2.949, 10.655, 12.602], [0.803, 8.608, 11.973], [1.994, 6.772, 11.436], [2.896, 7.362, 13.224], [2.922, 8.227, 13.653], [2.949, 2.553, 12.934], [3.264, 3.23, 13.574], [6.633, 2.002, 13.748], [6.498, 5.272, 12.629], [4.396, 4.376, 14.33], [6.699, 4.334, 12.509], [4.91, 6.988, 14.93], [8.111, 1.202, 13.146], [0.737, 8.879, 12.898], [5.935, 10.476, 13.361], [5.72, 8.513, 12.203], [4.363, 4.565, 15.277], [2.268, 11.112, 13.121], [5.354, 3.023, 14.141]], "held_atoms": [0, 1, 2, 3, 4, 5, 6, 7, 8, 9, 10, 11, 12, 13, 14, 15, 16, 17, 18, 19, 20, 21, 22, 23, 24, 25, 26, 27, 28, 29, 30, 31, 32, 33, 34, 35, 36, 37, 38, 39, 40, 41, 42, 43, 44, 45, 46, 47, 48], "kicked_atoms": [63, 99, 106, 101], "direction_of_the_kick": [0, 0, 1], "moves_of_over_0.2_Å_by_the_end_of_the_trial_at_10.69_eV": {"O 59": [0.16, 0.25, 0.13], "Hf 63": [0.24, 0.18, 4.4], "O 66": [0.02, 0.35, -0.02], "O 69": [0.18, -0.16, -0.02], "O 71": [0.1, -0.02, -0.18], "O 75": [-0.03, -0.24, 0.04], "O 78": [0.71, -1.21, 0.34], "Hf 79": [0.12, -0.32, -0.22], "O 80": [0.51, 0.21, -0.02], "Hf 82": [0.19, 0.18, 0.1], "O 85": [0.14, 0.32, 0.07], "O 86": [0.33, 0.09, -0.14], "O 89": [-0.37, 1.56, 1.33], "O 90": [0.33, 0.12, -0.01], "O 91": [-0.09, 0.13, 0.16], "Hf 92": [0.02, 0.38, 0.13], "O 93": [3.07, 0.09, 3.36], "H 94": [3.01, 0.02, 2.41], "O 95": [0.17, 0.16, 0.09], "H 96": [0.23, 0.19, 0.0], "H 97": [0.48, 0.04, -0.21], "O 98": [-2.08, -0.72, 3.94], "O 99": [-1.21, 2.58, 4.03], "H 100": [-3.14, -0.19, 4.19], "F 101": [1.25, -0.79, 4.12], "F 102": [0.31, 0.37, -0.01], "H 103": [-0.04, 0.13, 0.16], "H 104": [-0.42, -0.47, -1.19], "H 105": [0.37, -1.63, 0.79], "H 106": [-1.58, 2.68, 3.9], "H 107": [0.47, -0.33, 0.27], "H 108": [0.66, -0.53, 0.56]}}, "run_times": ["r²SCAN relaxation in VASP (109 atoms): 440 s on 32 vCPUs (AMD EPYC).", "single point in VASP (r²SCAN), 7 runs (101 to 109 atoms): 130 to 1,260 s each on 32 vCPUs (AMD EPYC, Intel Xeon).", "single points of a free atom or molecule in VASP, in several spin states (r²SCAN), 4 runs (4 to 8 atoms): 157 to 338 s each on 16 vCPUs (AMD EPYC, Intel Xeon).", "a leg of a r²SCAN trajectory in VASP, 14 runs (109 atoms): 2,647 to 5,130 s each on 32 vCPUs (AMD EPYC, Intel Xeon).", "single points in VASP (r²SCAN, r²SCAN+rVV10, PBEsol, RPBE), 2 runs (105 to 109 atoms): 204 to 1,004 s each on 32 vCPUs (AMD EPYC).", "single points of a free atom or molecule in VASP, in several spin states (r²SCAN, r²SCAN+rVV10, PBEsol, RPBE) (4 atoms): 500 s on 16 vCPUs (AMD EPYC).", "r²SCAN single point in VASP, with Bader's charges by critic2 (109 atoms): 124 s on 32 vCPUs (Intel Xeon).", "single points in VASP (r²SCAN, HSE06), 2 runs (105 to 109 atoms): 644 to 3,320 s each on 32 vCPUs (AMD EPYC).", "single points of a free atom or molecule in VASP, in several spin states (r²SCAN, HSE06) (4 atoms): 526 s on 16 vCPUs (Intel Xeon)."]}